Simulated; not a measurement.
{"formula": "Mg3CoRh2Sn3", "space_group": "P-62m", "property": "plasma frequency and Fermi velocity", "method": {"name": "r²SCAN", "program": "The DFT code and BoltzTraP2 26.3.1", "known_error": "In our tests on 28 metals, its plasma frequencies missed the measured ones by 13% in the median and were mostly too high, most of all in the magnets Fe and FeSn, at 1.7 and 2.6 times the measured."}, "notes": ["BoltzTraP2 interpolated the bands from 300 irreducible k-points. The sums over the Fermi surface are at 300 K, without spin–orbit coupling. The plasma frequency is Drude's, unscreened. All electrons are taken to have one mean free path λ, which isn't calculated. Correlations that make electrons heavier are left out.", "These are the figures of the magnetic order that is given, and can change much with that order.", "The remaining notes are on the crystal's structure and ground state.", "r²SCAN puts the magnetic metals Cr, Fe and Co too low in energy beside many of their compounds, so one that has been made can seem unstable, most of all where that element is among its competing phases.", "r²SCAN can give a metal moments that are too large, or that the real one lacks, and can choose the wrong order."], "caution": "The crystal's structure or ground state is in some doubt; see the notes after the results.", "values": {"plasma_frequency_eV": 3.95, "rms_fermi_velocity_1e5_m_per_s": 4.86, "resistivity_times_mean_free_path_1e-16_ohm_m2": 17.6, "lowest_plasma_frequency_eV": 3.88, "highest_plasma_frequency_eV": 4.07, "resistivity_times_mean_free_path_along_best_axis_1e-16_ohm_m2": 15.8, "resistivity_times_mean_free_path_along_worst_axis_1e-16_ohm_m2": 18.7, "spin_polarisation_of_current_percent": 30}, "structure": {"cell": {"a": 7.45, "c": 3.271}, "sites": [["Mg", "3f", 0.3886, 0, 0], ["Co", "1a", 0, 0, 0], ["Rh", "2d", "1/3", "2/3", 0.5], ["Sn", "3g", 0.7243, 0, 0.5]], "relaxed_in": "r²SCAN", "starting_structure": "a calculated one from the Alexandria database"}, "ground_state": {"method": "r²SCAN", "program": "dft", "energy_above_hull_meV_per_atom": 72, "magnetic_order": "ferromagnetic", "kind_of_order_is_decided_in_this_method": false}, "notes_on_the_results": {"notes": ["The plasma frequency is 3.88 eV in the ab plane and 4.07 along c, with a root mean square of 3.95.", "The resistivity times λ is 18.7 × 10⁻¹⁶ Ω m² in the ab plane and 15.8 along c, with a harmonic mean of 17.6.", "The mean plasma frequency is 3.19 eV for the majority spin and 2.33 eV for the minority spin, which add in squares. In these sums the two spins have 0.19 and 0.25 states per eV and atom, with root-mean-square velocities of 6.02 and 3.79 × 10⁵ m/s. With one relaxation time, the current's spin polarisation is 30%, in favour of the majority spin.", "The remaining notes are on the crystal's structure and ground state.", "The magnetic order is undecided, since the lowest states are too close to rank with confidence."]}, "run_times": {"this_property": ["r²SCAN single point with band energies, 5 runs (9 atoms, 720 k-points, spin-polarised): from 22 s (bands at 64 k-points) to 49 s (bands at 320 k-points) on 16 vCPUs (AMD EPYC), summing to 3.0 min.", "BoltzTraP2, band interpolation and Boltzmann transport, 3 runs (9 atoms, 11 bands): from 13 s (64 irreducible k-points) to 16 s (300 irreducible k-points) on 4 vCPUs (Intel Xeon), summing to 44 s.", "Together these used 51 vCPU-minutes."]}}